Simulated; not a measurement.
{"formula": "MgCd3S4", "space_group": "P-43m", "property": "point defect", "of": {"defect": "Cd on Mg's site"}, "method": {"name": "DD-RSH-CAM supercell at one k-point, with the atoms held where r²SCAN+rVV10 left them after a search in PBEsol, and corrected for its size", "program": "VASP 6.6.1, with our DFT code for the band gap and the permittivities, and pydefect 0.10.1 for the correction", "known_error": "This sort of defect wasn't checked systematically, but donors' levels deeper than 0.1 eV were 0.4 eV from measured ones on average, and anion vacancies' 0.2 eV."}, "notes": ["Charges from +2 to −2 were calculated, in a supercell of 48 atoms whose images lie 10.0 Å apart. There, at one mean-value k-point, away from Γ, VASP relaxed 16 defect structures with PBEsol, and then, with r²SCAN+rVV10, the best at each charge that the defect held. A relaxation stops, often at its first step in the second functional, once it is predicted to gain under 4 meV more in the first or 8 meV in the second, and that gain is counted. One that runs out of steps may have up to 50 meV left. The size correction (after Kumagai and Oba) uses a static permittivity of 8.1.", "An electron that might trap itself beside it wasn't sought. This Cd has no valence electron left to give once the defect's charge is 0, so at +2 the further holes are on the host's atoms. Only the nearest neighbours are listed, so longer bonds may be left out.", "The remaining notes are on the crystal's structure and ground state.", "The gap in r²SCAN+rVV10 is typically 20 to 30% too narrow, by our tests."], "caution": "Some of these results are doubtful; see the notes after them.", "values": {"host_band_gap_eV": 3.38, "stable_charges": [2, 0], "further_charges_may_be_stable": true, "transition_levels": [{"charges": "+2/0", "above_valence_band_eV": 0.29, "below_conduction_band_eV": 3.09}]}, "structure": {"cell": {"a": 5.798}, "sites": [["Mg", "1a", 0, 0, 0], ["Cd", "3c", 0, 0.5, 0.5], ["S", "4e", 0.2435, 0.2435, 0.2435]], "relaxed_in": "r²SCAN+rVV10", "starting_structure": "a calculated one from the Alexandria database"}, "ground_state": {"method": "r²SCAN+rVV10", "program": "our DFT code", "energy_above_hull_meV_per_atom": 17, "magnetic_order": "none"}, "notes_on_the_results": {"notes": ["VASP then ran DD-RSH-CAM on two of the defect's structures and on the perfect cell, with the atoms held. Those are the states that were stable in r²SCAN or might become so, and the hybrid hasn't tested any other charge. The valence-band top is the perfect cell's highest level, moved by r²SCAN's step from its k-point to the true top, and the gap of 3.4 eV is DD-RSH-CAM's by our DFT code. DD-RSH-CAM's share of exact exchange falls from 100% at short range to 20% at long range, which is the inverse of the crystal's electronic permittivity, and is half way between at 0.4 Å.", "As the Fermi level rises through the gap, the defect's charge goes from +2 to 0. (+2/0) lies 0.29 eV above the valence-band top and 3.09 eV below the conduction-band bottom. It takes more than one electron at once, and there the charge +1 lies at most 0.29 eV higher (which is what a free hole adds to the charge of 0), so the size of any negative U isn't known. No negative state was found to be stable in the gap.", "Counting from the valence-band top, the study from r²SCAN+rVV10's energies, in HSE06's gap of 2.7 eV, has no level in the gap.", "At a charge of 0, it has 4 S at 2.54 Å, where Mg had 4 S at 2.45 Å. At a charge of +2, it has 4 S at 2.42 to 2.67 Å, where Mg had 4 S at 2.45 Å, and lies 0.7 Å off the site, and 2 S atoms have moved 1.0 Å off their sites, and two S have formed a bond of 2.13 Å.", "That near the valence-band top, and at so high a charge, (+2/0) may not lie in the gap at all, given the error of the correction for the cell's size."]}, "run_times": {"this_property": ["Our DFT code, r²SCAN DFPT permittivity and Born charges with their ground state (8 atoms, 5×5×5 k-mesh, further k-points of its own for the field's response): 27 s on 4 vCPUs (AMD EPYC).", "Our DFT code, RPA@r²SCAN dielectric matrix at one q-point with its ground state (8 atoms, 4 k-points, 813 empty bands, 150 eV screening cutoff): 10 s on 16 vCPUs (AMD EPYC).", "Our DFT code, DD-RSH-CAM single point (8 atoms, 54 k-points): 20 s on 16 vCPUs (AMD EPYC).", "Our DFT code, r²SCAN single point, 2 runs (8 atoms): 6 s (54 k-points) and 8 s (256 k-points) on 4 vCPUs (AMD EPYC).", "Our DFT code, r²SCAN single point with band energies, 3 runs (8 atoms): from 7 s (54 k-points, bands at 2 k-points) to 9 s (54 k-points, bands at 19 k-points) on 4 vCPUs (AMD EPYC), summing to 24 s.", "Our DFT code, HSE06 single point (8 atoms, 54 k-points): 14 s on 16 vCPUs (AMD EPYC).", "Our DFT code, r²SCAN DFPT Γ-point phonons, permittivity and Born charges with their ground state (8 atoms, 5×5×5 k-mesh, further k-points of its own for the field's response): 25 s on 16 vCPUs (AMD EPYC).", "pydefect, finite-size charge corrections, 17 runs: 2 to 3 s each on 4 vCPUs (AMD EPYC), summing to 42 s.", "Its runs, timed or not, include those on the perfect crystal, and the semilocal search for the defect's structures."]}}